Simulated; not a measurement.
{"formula": "KTlBr2", "space_group": "P4/mmm", "property": "effective masses", "method": {"name": "r²SCAN+rVV10 without spin–orbit coupling or phonons, as the bare bands' conductivity masses, averaged over each edge's carriers at 300 K", "program": "The DFT code and BoltzTraP2 26.3.1", "known_error": "Without spin–orbit coupling, masses in compounds of Tl, Pb, Bi, Po or At can be far off, and in our tests on two lead chalcogenides were about four times the measured ones or more."}, "notes": ["A carrier's mass is the harmonic mean over directions.", "The distance to the next band is the least at one k-point, among the states within 0.1 eV of the edge.", "Spin–orbit coupling on its heavy atoms can change the masses markedly.", "The remaining notes are on the crystal's structure and ground state.", "Without spin–orbit coupling, the gap in r²SCAN+rVV10 of a halide of Tl or Pb is typically about 10% too narrow.", "With spin–orbit coupling a gap in r²SCAN+rVV10 is usually too narrow, so it needn't be nearer the real one than the gap without."], "structure": {"cell": {"a": 4.649, "c": 6.568}, "sites": [["K", "1a", 0, 0, 0], ["Tl", "1d", 0.5, 0.5, 0.5], ["Br", "1b", 0, 0, 0.5], ["Br", "1c", 0.5, 0.5, 0]], "relaxed_in": "r²SCAN+rVV10", "starting_structure": "a calculated one from the Open Quantum Materials Database"}, "values": {"electron_mass_mₑ": 0.35, "electron_masses_by_direction_mₑ": {"in the ab plane": 0.26, "along c": 1.1}, "electron_density_of_states_mass_mₑ": 0.66, "effective_density_of_conduction_states_at_300_K_per_cm3": 1.3e+19, "conduction_bottom_at": "R", "distance_to_the_next_conduction_band_eV": 0.5, "hole_mass_mₑ": 0.41, "hole_masses_by_direction_mₑ": {"in the ab plane": 0.41, "along c": 0.4}, "hole_density_of_states_mass_mₑ": 0.62, "effective_density_of_valence_states_at_300_K_per_cm3": 1.2e+19, "valence_top_at": "R", "distance_to_the_next_valence_band_eV": 1.67}, "ground_state": {"method": "r²SCAN+rVV10", "program": "dft", "energy_above_hull_meV_per_atom": 14, "magnetic_order": "none"}, "run_times": {"this_property": ["r²SCAN+rVV10 single point with band energies, 4 runs (4 atoms, 64 k-points): from 5 s (bands at 50 k-points) to 7 s (bands at 138 k-points) on 4 vCPUs (AMD EPYC), summing to 22 s.", "r²SCAN+rVV10 single point with band energies, 2 runs (4 atoms, 64 k-points, bands at 320 k-points): 5 to 6 s each on 16 vCPUs (AMD EPYC).", "BoltzTraP2, band interpolation and Boltzmann transport (4 atoms, 2 bands, 445 irreducible k-points): 17 s on 4 vCPUs (AMD EPYC).", "Together these used 5.5 vCPU-minutes."]}}